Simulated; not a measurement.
{"material": "amorphous La₄₉Hf₃₁Al₂₀ oxide", "family": "amorphous high-κ oxides", "design": {"base": "La", "second": "Al", "second_percent": 20, "third": "Hf", "third_percent": 31, "fourth": null, "fourth_percent": 0, "nitrogen": 0}, "nominal_atomic_percent": {"Al": 7.53, "Hf": 11.68, "La": 18.46, "O": 62.34}, "method": "One cell of this glass, which learned potentials quenched from the melt and DFT then relaxed. One cell's values scatter about the glass's. Springs kept the hot anions from pairing. So fast a quench leaves more disorder than a real glass has, and the composition may really crystallise or unmix. VASP then calculated the cells in r²SCAN+rVV10 at one k-point, without spin. A cell counts as relaxed if no force is over 0.15 eV/Å. A learned potential proposes how the ions follow a strain or a field, and directions in which it slides are pinned. That can leave one cell's modulus a fifth too high. The moduli are Voigt's averages, an upper bound. Neighbours are counted within 1.32 times the cation's usual distance to its three nearest anions, and their means are over the cations. The mean bond length averages each kind of bond's median. The formation energy is from the elements' crystals and molecules, whose runs had their own cutoff and k-meshes, with no correction. The electrons' responses are plain r²SCAN's. The spectrum is of independent electrons on a finer mesh, with the empty bands raised by HSE06's shift. Tauc's line is fitted where α is 30,000 to 200,000 per cm, and no gap is given where it ends well below the cells' lowest transitions. The index is at 633 nm, from ε∞ in a finite field, with that spectrum's dispersion.", "check_against_measurements": {"summary": "Against measurements on dense films and bulk glasses of oxides and oxynitrides, this method's mean error, and its root-mean-square error in a change, were: density 1% low and 5% (45 cases); Young's modulus 18% low and 21% (29 cases); index 1% high and 3% (34 cases); dielectric constant κ 3% low and 37% (76 cases); Tauc gap 13% low and 23% (31 cases, and 1 with no value). Over amorphous materials of all sorts, they were 1% high and 2% for 50 bond lengths, and 1% high and 13% for 53 coordination numbers. No formation energy or thermal conductivity was compared.", "properties": {"density": {"bar": "met", "least_change_taken_as_resolved": "12%"}, "Young's modulus": {"bar": "missed, with an error in a change of 21% (23% among films), against a bar of 11% and 64% for predicting no change", "least_change_taken_as_resolved": "26%"}, "refractive index": {"bar": "missed, with an error in a change of 4.1% among films, against a bar of 3.5% and 19% for predicting no change", "least_change_taken_as_resolved": "7%"}, "dielectric constant κ": {"bar": "missed, with an error in a change of 37% (45% among films), against a bar of 15% and 90% for predicting no change", "least_change_taken_as_resolved": "57%"}, "Tauc gap": {"bar": "missed, with an error in a change of 23%, against a bar of 9% and 39% for predicting no change", "least_change_taken_as_resolved": "26%"}, "mean bond length": {"bar": "missed, with an error in a change of 2.7% among films, against a bar of 2% and 22% for predicting no change", "least_change_taken_as_resolved": "4%"}, "mean coordination number": {"bar": "missed, with an error in a change of 13% (15% among films), against a bar of 10% and 69% for predicting no change", "least_change_taken_as_resolved": "17%"}}}, "known_limit": "In the comparison with measurements, five of nine films with much La or Zr had a calculated κ of 1.6 to 1.8 times the measured one, though two of LaLuO₃ had a third too little. So a rise in κ that comes from adding either may not be real.", "atoms_in_the_cell": {"Al": 8, "Hf": 11, "La": 18, "O": 61}, "density_g_per_cm3": 6.775, "youngs_modulus_gpa": 103.88, "mean_coordination": 6.216, "mean_bond_length_angstrom": 2.28, "formation_energy_ev_per_atom": -3.676, "static_dielectric_constant": 21.805, "refractive_index": 2.011, "tauc_gap_ev": 5.604, "bulk_modulus_gpa": 94.944, "shear_modulus_gpa": 39.419, "electronic_dielectric_constant": 3.934, "hse06_gap_between_levels_at_gamma_ev": 5.173, "failures": [], "structure_from_the_learned_potential": {"cubic_cell_side_angstrom": 11.168, "positions_angstrom": {"Al": [[5.482, 1.064, 6.99], [8.886, 8.166, 2.983], [2.585, 4.591, 2.235], [3.201, 7.122, 3.663], [6.555, 2.831, 3.284], [10.826, 4.149, 7.81], [7.302, 8.418, 5.223], [7.96, 1.504, 5.518]], "Hf": [[6.77, 1.277, 0.41], [1.111, 3.916, 10.884], [8.518, 11.112, 2.773], [8.789, 4.547, 5.074], [3.446, 2.003, 4.479], [0.102, 6.593, 2.827], [0.998, 9.706, 8.572], [7.864, 3.333, 8.503], [6.964, 9.153, 0.493], [2.306, 6.149, 8.931], [2.933, 1.043, 0.908]], "La": [[0.075, 2.448, 2.913], [3.446, 7.922, 0.41], [8.26, 10.252, 8.202], [3.496, 8.738, 6.382], [4.652, 10.696, 9.527], [10.924, 0.883, 6.011], [5.235, 10.239, 3.542], [10.481, 7.651, 6.31], [1.751, 4.897, 5.67], [5.114, 4.685, 6.304], [2.275, 1.998, 8.112], [8.406, 4.275, 0.696], [1.066, 9.982, 3.034], [6.084, 6.043, 2.931], [6.632, 6.551, 9.526], [10.513, 7.893, 10.806], [10.542, 1.114, 10.415], [4.768, 3.778, 10.425]], "O": [[10.304, 0.262, 3.555], [1.063, 9.184, 6.473], [5.147, 3.34, 4.158], [3.84, 0.979, 2.755], [11.139, 3.315, 9.298], [6.288, 2.864, 1.589], [5.448, 8.588, 10.392], [9.485, 6.738, 1.86], [7.087, 2.804, 10.321], [2.058, 8.121, 9.453], [0.882, 5.849, 10.454], [1.095, 0.794, 1.764], [5.794, 8.226, 1.931], [6.829, 2.254, 6.66], [3.212, 8.889, 3.743], [4.028, 6.182, 10.042], [1.821, 1.743, 10.465], [1.643, 1.028, 4.609], [0.353, 0.426, 8.199], [7.11, 5.314, 5.671], [7.827, 4.121, 3.281], [0.517, 5.707, 7.597], [6.456, 5.54, 0.469], [3.191, 6.434, 7.123], [10.431, 8.599, 8.41], [4.591, 0.646, 5.508], [7.071, 10.795, 10.365], [10.459, 8.336, 3.829], [7.83, 9.621, 3.984], [5.604, 8.763, 5.371], [0.115, 10.043, 10.448], [0.516, 3.106, 6.644], [7.834, 7.163, 4.016], [9.194, 4.263, 7.141], [2.896, 3.506, 0.897], [8.162, 8.112, 10.405], [8.844, 9.377, 1.622], [8.514, 4.92, 9.683], [4.372, 6.3, 4.635], [3.27, 3.163, 6.19], [8.744, 0.121, 6.178], [1.032, 7.982, 1.65], [10.71, 3.085, 0.733], [8.701, 1.298, 1.23], [0.887, 4.962, 1.895], [8.247, 8.338, 6.673], [9.302, 2.562, 5.002], [2.277, 3.584, 3.635], [6.594, 10.855, 1.744], [2.595, 4.103, 9.244], [6.079, 4.465, 8.464], [2.912, 10.396, 8.04], [4.585, 1.734, 8.345], [3.211, 10.291, 0.522], [6.071, 10.699, 7.638], [1.605, 6.777, 4.263], [3.488, 6.123, 2.184], [8.844, 1.575, 8.736], [10.484, 5.465, 4.553], [7.209, 1.268, 3.911], [4.753, 1.362, 11.093]]}}, "structure_relaxed_by_dft": {"cubic_cell_side_angstrom": 11.15, "positions_angstrom": {"Al": [[5.484, 1.062, 6.974], [8.863, 8.145, 2.976], [2.579, 4.573, 2.234], [3.193, 7.108, 3.654], [6.545, 2.813, 3.275], [10.801, 4.153, 7.799], [7.286, 8.383, 5.224], [7.957, 1.494, 5.513]], "Hf": [[6.759, 1.282, 0.412], [1.11, 3.916, 10.866], [8.504, 11.085, 2.768], [8.769, 4.55, 5.058], [3.443, 1.995, 4.467], [0.102, 6.584, 2.818], [0.987, 9.695, 8.554], [7.853, 3.334, 8.482], [6.961, 9.143, 0.487], [2.306, 6.147, 8.92], [2.933, 1.05, 0.907]], "La": [[0.039, 2.453, 2.911], [3.446, 7.908, 0.42], [8.262, 10.218, 8.211], [3.466, 8.74, 6.356], [4.649, 10.685, 9.513], [10.914, 0.872, 6.01], [5.232, 10.222, 3.542], [10.453, 7.633, 6.298], [1.736, 4.893, 5.656], [5.084, 4.66, 6.316], [2.273, 1.998, 8.108], [8.402, 4.272, 0.705], [1.068, 9.98, 3.046], [6.069, 6.01, 2.958], [6.649, 6.543, 9.52], [10.516, 7.866, 10.789], [10.517, 1.126, 10.401], [4.782, 3.796, 10.434]], "O": [[10.283, 0.257, 3.569], [1.023, 9.207, 6.441], [5.136, 3.339, 4.143], [3.842, 0.965, 2.745], [11.105, 3.325, 9.29], [6.257, 2.862, 1.583], [5.449, 8.587, 10.363], [9.462, 6.716, 1.847], [7.107, 2.807, 10.308], [2.051, 8.118, 9.447], [0.871, 5.854, 10.433], [1.091, 0.815, 1.768], [5.807, 8.202, 1.932], [6.825, 2.253, 6.647], [3.215, 8.874, 3.702], [4.02, 6.181, 10.033], [1.803, 1.753, 10.455], [1.66, 0.987, 4.621], [0.342, 0.426, 8.194], [7.063, 5.286, 5.633], [7.826, 4.096, 3.261], [0.517, 5.709, 7.582], [6.426, 5.525, 0.461], [3.198, 6.447, 7.117], [10.415, 8.572, 8.393], [4.602, 0.639, 5.489], [7.078, 10.786, 10.347], [10.441, 8.319, 3.815], [7.805, 9.578, 3.968], [5.587, 8.728, 5.375], [0.083, 10.035, 10.419], [0.514, 3.104, 6.639], [7.856, 7.119, 4.035], [9.175, 4.283, 7.122], [2.901, 3.483, 0.905], [8.165, 8.124, 10.368], [8.837, 9.357, 1.617], [8.518, 4.931, 9.66], [4.347, 6.268, 4.628], [3.25, 3.15, 6.174], [8.734, 0.099, 6.161], [1.034, 7.965, 1.636], [10.674, 3.101, 0.737], [8.692, 1.304, 1.249], [0.89, 4.951, 1.88], [8.216, 8.294, 6.686], [9.282, 2.569, 4.997], [2.258, 3.562, 3.629], [6.587, 10.836, 1.737], [2.588, 4.106, 9.235], [6.081, 4.46, 8.45], [2.902, 10.391, 8.019], [4.585, 1.748, 8.318], [3.217, 10.283, 0.504], [6.074, 10.683, 7.633], [1.596, 6.783, 4.257], [3.476, 6.107, 2.181], [8.833, 1.57, 8.702], [10.487, 5.429, 4.523], [7.2, 1.253, 3.904], [4.749, 1.367, 11.064]]}}, "run_times": ["melt and quench on the learned potential PET-MAD-S 1.6 (with VASP's single points, to correct its pressure), 6 runs (98 to 101 atoms): 6,155 to 6,948 s each on 4 vCPUs (AMD EPYC).", "r²SCAN+rVV10 relaxation in VASP, 6 runs (98 to 101 atoms): 419 to 3,150 s each on 16 vCPUs (AMD EPYC, Intel Xeon).", "r²SCAN response to a field in VASP, 4 runs (98 to 101 atoms): 2,675 to 4,032 s each on 16 vCPUs (AMD EPYC, Intel Xeon).", "r²SCAN+rVV10 force constants in VASP, 4 runs (98 to 101 atoms): 1,443 to 2,608 s each on 16 vCPUs (AMD EPYC, Intel Xeon).", "r²SCAN+rVV10 elastic constants in VASP, 6 runs (98 to 101 atoms): 1,649 to 4,802 s each on 16 vCPUs (AMD EPYC, Intel Xeon).", "HSE06 levels in VASP, 4 runs (98 to 101 atoms): 333 to 574 s each on 16 vCPUs (AMD EPYC, Intel Xeon).", "r²SCAN optical spectrum in VASP, 4 runs (98 to 101 atoms): 905 to 1,526 s each on 16 vCPUs (AMD EPYC, Intel Xeon)."]}